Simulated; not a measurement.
{"formula": "Ag2MgSnS4", "space_group": "P-42m", "property": "point defect", "of": {"defect": "Mg on Sn's site"}, "method": {"name": "HSE06 supercell at one k-point, with the atoms held where r²SCAN left them after a search in PBEsol, and corrected for its size", "program": "VASP 6.6.1, with our DFT code for the band gap and the permittivities, and pydefect 0.10.1 for the correction"}, "notes": ["Charges from +4 to −2 were calculated, in a supercell of 48 atoms whose images lie 10.0 Å apart. There, at one mean-value k-point, away from Γ, VASP relaxed 25 defect structures with PBEsol, and then, with r²SCAN, the best at each charge that the defect held. A relaxation stops, often at its first step in the second functional, once it is predicted to gain under 4 meV more in the first or 8 meV in the second, and that gain is counted. One that runs out of steps may have up to 50 meV left. The size correction (after Kumagai and Oba) uses a static permittivity of 8.3 to 8.6 by axis.", "Each charge's spin was chosen at a k-point that splits degenerate levels, and in PBEsol unless another came close there, so a higher one may be the true one. Only the nearest neighbours are listed, so longer bonds may be left out.", "The remaining notes are on the crystal's structure and ground state.", "r²SCAN puts Cu's and Ag's filled d levels too high, so such a compound's gap is typically 0.6 to 1.1 eV too narrow, and can close."], "caution": "Some of these results are doubtful; see the notes after them.", "structure": {"cell": {"a": 5.65, "c": 5.98}, "sites": [["Ag", "2e", 0.5, 0, 0], ["Mg", "1b", 0.5, 0.5, 0.5], ["Sn", "1c", 0, 0, 0.5], ["S", "4n", 0.2471, 0.2471, 0.2653]], "relaxed_in": "r²SCAN", "starting_structure": "a calculated one, made by putting other elements into a structure from the Materials Project or the Crystallography Open Database and relaxing it with the learned potential PET-OMat"}, "values": {"host_band_gap_eV": 1.59, "stable_charges": [1, 0, -1, -2], "transition_levels": [{"charges": "+1/0", "above_valence_band_eV": 0.04, "below_conduction_band_eV": 1.55}, {"charges": "0/-1", "above_valence_band_eV": 0.39, "below_conduction_band_eV": 1.2}, {"charges": "-1/-2", "above_valence_band_eV": 0.76, "below_conduction_band_eV": 0.83}]}, "ground_state": {"method": "r²SCAN", "program": "our DFT code", "energy_above_hull_meV_per_atom": 22, "magnetic_order": "none"}, "notes_on_the_results": {"notes": ["VASP then ran HSE06 on four of the defect's structures and on the perfect cell, with the atoms held. Those are the states that were stable in r²SCAN or might become so, and the hybrid hasn't tested any other charge. The valence-band top is the perfect cell's highest level, moved by r²SCAN's step from its k-point to the true top, and the gap of 1.6 eV is HSE06's by our DFT code. These values leave out spin–orbit coupling, which narrows the ground state's gap by 0.02 eV.", "As the Fermi level rises through the gap, the defect's charge goes from +1 to 0, then −1, then −2. (+1/0) lies 0.04 eV above the valence-band top and 1.55 eV below the conduction-band bottom. (0/−1) lies 0.39 eV above the valence-band top and 1.20 eV below the conduction-band bottom. (−1/−2) lies 0.76 eV above the valence-band top and 0.83 eV below the conduction-band bottom.", "Counting from the valence-band top, the study from r²SCAN's energies, in the same gap, has (+1/0) at 0.30 eV; (0/−1) at 0.67 eV; (−1/−2) at 1.06 eV. Not all of that study's levels are settled.", "At a charge of −2, it has 4 S at 2.43 Å, where Sn had 4 S at 2.42 Å. At a charge of −1, with one unpaired electron and 53% of the atoms' spin on four S and two Ag, it has 4 S at 2.43 Å, where Sn had 4 S at 2.42 Å. At a charge of 0, with two unpaired electrons, it has 4 S at 2.43 Å, where Sn had 4 S at 2.42 Å. At a charge of +1, with three unpaired electrons, it has 4 S at 2.44 Å, where Sn had 4 S at 2.42 Å.", "The level (+1/0) lies so near the valence-band top that the charge +1 may not be stable.", "The remaining notes are on the crystal's structure and ground state.", "Another structure of this formula, one from Alexandria in space group I-4, lies 17 meV per atom below the crystal."], "on_the_method": {"known_error": "This sort of defect wasn't checked systematically, but donors' levels deeper than 0.1 eV were 0.3 eV from measured ones on average, and anion vacancies' 0.5 eV."}}, "run_times": {"this_property": ["Our DFT code, r²SCAN single point (8 atoms, 48 k-points): 9 s on 4 vCPUs (Intel Xeon).", "Our DFT code, HSE06 single point with band energies (8 atoms, 5×5×5 k-mesh, bands at 3 k-points): 49 s on 16 vCPUs (AMD EPYC).", "Our DFT code, r²SCAN single point with band energies (8 atoms, 5×5×5 k-mesh, bands at 4 k-points): 13 s on 4 vCPUs (Intel Xeon).", "Our DFT code, r²SCAN DFPT Γ-point phonons, permittivity and Born charges with their ground state (8 atoms, 128 k-points, further k-points of its own for the field's response): 35 s on 16 vCPUs (AMD EPYC).", "pydefect, finite-size charge corrections, 38 runs: 2 to 4 s each on 4 vCPUs, summing to 90 s.", "Its runs, timed or not, include those on the perfect crystal, and the semilocal search for the defect's structures."]}}